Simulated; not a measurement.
{"formula": "SbSBr", "space_group": "Pnma", "property": "relaxed structure and ground state", "method": {"name": "rVV10", "program": "VASP 6.6.1", "in_general": "The crystal is relaxed with density functional theory in VASP, a plane-wave PAW code, using rVV10, a nonlocal van der Waals functional, with spin. DFT starts from a learned potential's guess (PET-MAD or PET-OMat) where that lies near the starting structure, and from the starting structure too where the guess goes far. A few collinear magnetic orders are tried wherever a moment survives, and the relaxation keeps the starting symmetry unless such an order lowers it. All this is at 0 K, for perfectly ordered crystals, without zero-point energy, spin–orbit coupling or a Hubbard U. VASP gives the energies, forces and stresses, and our own optimiser moves the atoms and the cell, with the stress corrected for the finite cutoff."}, "structure": {"cell": {"a": 8.333, "b": 4.018, "c": 9.892}, "sites": [["Sb", "4c", 0.1239, 0.25, 0.1326], ["S", "4c", 0.3357, 0.25, 0.4523], ["Br", "4c", 0.0124, 0.25, 0.6731]], "relaxed_in": "rVV10", "starting_structure": "a measured one from the Crystallography Open Database", "before_relaxation": {"space_group": "Pnma", "cell": {"a": 8.178, "b": 3.934, "c": 9.7}, "sites": [["Sb", "4c", 0.1231, 0.25, 0.1321], ["S", "4c", 0.337, 0.25, 0.4518], ["Br", "4c", 0.0132, 0.25, 0.6768]]}}, "values": {"volume_Å3_per_atom": 27.6, "density_g_per_cm3": 4.69, "formation_energy_eV_per_atom": -0.48, "band_gap_eV": 1.58, "least_direct_gap_eV": 1.71, "magnetic_order": "none"}, "measured": ["Measured at an unlisted temperature: a = 8.178 Å, b = 3.934 Å and c = 9.700 Å (Inushima, Journal of Physics and Chemistry of Solids 60, 587, 1999; COD 1521208). The relaxed volume is 6.1% larger. In the measured cell, the relaxed fractional coordinates put every atom within 0.04 Å of its measured place."], "notes_on_the_results": {"notes": ["Relaxed SbSBr: space group Pnma, 12 atoms in the primitive cell, 27.60 Å³ per atom, 4.69 g/cm³", "Neighbours: Sb has 3 S (1 at 2.54 and 2 at 2.71 Å) and 2 Br at 3.00 Å. S has 3 Sb (1 at 2.54 and 2 at 2.71 Å). Br has 2 Sb at 3.00 Å (84° apart). The shortest Sb–Sb distance is 3.90 Å.", "The strongest bonds, judged by their lengths, form chains, and the shortest contact between those is S–Br at 3.47 Å.", "Formation energy: −0.480 eV per atom, from rhombohedral Sb (space group R-3m), orthorhombic S₈ (space group Fddd) and solid Br₂ (space group Cmce).", "Magnetism: no moments survive from a start with parallel spins.", "Band gap (rVV10): 1.58 eV, indirect, from a point near k = (0, 0.2, 0) to a point near k = (0.28, 0, 0.37). The least direct gap is 1.71 eV, at a point near k = (0.25, 0, 0.33). Here k is in the reciprocal axes of the conventional cell."]}, "run_times": {"this_calculation": ["VASP, rVV10 single point (12 atoms, 16 k-points, spin-polarised, light settings): 46 s on 16 vCPUs (Intel Xeon).", "The learned potential PET-OMat, finite-difference Hessian to precondition DFT's relaxation, 2 runs (12 atoms): 10 s each on 4 vCPUs (AMD EPYC).", "VASP, rVV10 relaxation, 2 runs (12 atoms): 3.0 min (72 k-points, 3 steps) and 6.0 min (16 k-points, 7 steps) on 16 vCPUs.", "VASP, rVV10 single point with band energies (12 atoms, 36 k-points, bands at 128 k-points): 5.5 min on 16 vCPUs (AMD EPYC).", "Together these used 4.1 vCPU-hours."]}}